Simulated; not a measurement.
{"formula": "ScAl3", "space_group": "P6_3/mmc", "property": "surface energy and work function", "of": {"face": "(0 0 0 1)", "terminations": ["ScAl3, with ScAl3 at 2.32 Å beneath it as cut", "ScAl3, with ScAl3 at 2.32 Å beneath it as cut"]}, "method": {"name": "r²SCAN on a slab", "program": "dft", "known_error": "In our r²SCAN tests, work functions were 0.2 eV too low on average and up to 0.7 (37 faces of 16 crystals), and five elements' mean surface energies within 21% of measurement; compounds' are untested."}, "notes": ["The surface stress is rough: in our test on one face of a metal, it went from 0.8 to 1.9 N/m with the mesh and the thickness.", "The slab's two sides end in the same planes, but their atoms may lie differently, so its energy and stress are their means, and any pair of numbers has one for each.", "The slab is bare and stoichiometric. A learned potential (PET-OMat) chose its cut and starting positions, from which r²SCAN relaxed it, with its middle held. A reconstruction may have been missed, and no other thickness was tried."], "values": {"mean_surface_energy_J_per_m2": 1.35, "work_function_eV": [4.35, 4.39], "mean_tensile_surface_stress_averaged_over_directions_N_per_m": 2.0, "outer_atoms_move_out_from_slab_middle_A": [{"Sc": 0.01, "Al": 0.15}, {"Sc": -0.07, "Al": 0.14}]}, "structure": {"cell": {"a": 5.834, "c": 9.281}, "sites": [["Sc", "2a", 0, 0, 0], ["Sc", "2c", "1/3", "2/3", 0.25], ["Al", "6g", 0.5, 0, 0], ["Al", "6h", 0.8242, 0.6484, 0.25]], "relaxed_in": "r²SCAN", "starting_structure": "a calculated one from the Alexandria database", "slab": {"atoms": 32, "thickness_A": 18.6, "surface_cell": {"a": 5.83, "b": 5.83, "gamma": 120.0}}}, "ground_state": {"method": "r²SCAN", "program": "dft", "energy_above_hull_meV_per_atom": 14, "magnetic_order": "none"}, "notes_on_the_results": {"notes": ["The cut breaks 20.4 Al–Al (2.84 Å) and 20.4 Sc–Al (2.87 to 2.92 Å) bonds per nm², for the two new faces together.", "The remaining notes are on the crystal's structure and ground state.", "The crystal lies 14 meV per atom above another structure of this formula, one from the Materials Project in space group Pm-3m."]}, "run_times": {"this_property": ["The learned potential PET-OMat, first guess at the structure, which DFT may not use (16 atoms): 9 s on 4 vCPUs (AMD EPYC).", "The learned potential PET-OMat, screening and relaxations of candidate slabs, 3 runs (at most 112 atoms): from 63 s (1 face) to 3.3 min (12 faces) on 16 vCPUs (AMD EPYC), summing to 5.6 min.", "r²SCAN relaxation in a fixed cell, 5 runs (cell with vacuum): from 28 s (32 atoms, 49 k-points, 6 steps) to 2.6 min (96 atoms, 14 k-points, 5 steps) on 16 vCPUs (AMD EPYC), summing to 7.0 min.", "r²SCAN single point, 10 runs: from 7 s (16 atoms, 700 k-points) to 2.4 min (96 atoms, 30 k-points, cell with vacuum) on 16 vCPUs (AMD EPYC), summing to 9.4 min.", "Together these used 5.9 vCPU-hours.", "These runs were for 5 cuts of its faces together."]}}